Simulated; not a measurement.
{"formula": "NbVMn2", "space_group": "Fm-3m", "property": "relaxed structure and formation energy", "method": {"name": "r²SCAN", "program": "dft", "known_error": "On magnetic metals in our tests, it missed measured formation enthalpies by 0.08 eV per atom and volumes by 2% on average. Its competing phases and elements may have used any of our builds. Put on one zero, their energies agreed within 0.13 meV per atom in nine of ten, but about one magnetic run in fifty ended in another state."}, "notes": ["A learned potential took the relaxation's first steps, and DFT finished it. No distortion of lower symmetry was looked for, except any that an order of spins or orbitals brings, so the crystal may be unstable against one.", "The hull is built from a list of measured and predicted phases of these elements, in the same method. Most of those were relaxed by a learned potential and then loosely by DFT, which in a few left the potential's cell as it was.", "In our tests the cohesive energies of 22 transition metals missed by 0.4 eV per atom on average, and a compound carries its elements' errors in proportion.", "The states at the Fermi level are averaged over about 0.1 eV.", "The formation energy is relative to bcc Nb, bcc V and antiferromagnetic δ-Mn (lower in r²SCAN than its usual form).", "Our list of phases has no other structure of this formula, so none was compared.", "r²SCAN can give a metal moments that are too large, or that the real one lacks, and can choose the wrong order."], "values": {"formation_energy_eV_per_atom": -0.047, "energy_above_hull_meV_per_atom": 79, "cohesive_energy_eV_per_atom": 4.44, "band_gap_eV": 0.0, "states_at_fermi_level_per_eV_per_atom": 0.61, "unenhanced_sommerfeld_coefficient_mJ_per_K2_per_mol_of_atoms": 1.44, "density_g_per_cm3": 7.37, "volume_Å3_per_atom": 14.3, "magnetic_order": "ferrimagnetic", "kind_of_order_is_decided_in_this_method": true, "net_moment_μB_per_formula_unit": 1.11, "dimensions_of_bonding": 3, "is_polar": false, "nearest_neighbours_Å": {"Nb–Mn": 2.65, "V–Mn": 2.65}, "neighbours": {"Nb": "8 Mn at 2.65 Å and 6 V at 3.06 Å", "V": "8 Mn at 2.65 Å and 6 Nb at 3.06 Å", "Mn": "4 Nb at 2.65 Å, 4 V at 2.65 Å and 6 Mn at 3.06 Å"}, "lowest_mixture_of_other_formulas": [{"formula": "VMn", "space_group": "Pm-3m", "share_of_atoms": 0.5, "formation_energy_eV_per_atom": -0.224, "structure_is_from": "the Materials Project"}, {"formula": "NbMn2", "space_group": "Ama2", "share_of_atoms": 0.375, "formation_energy_eV_per_atom": -0.037}, {"formula": "Nb", "share_of_atoms": 0.125}], "energy_above_that_mixture_meV_per_atom": 79}, "structure": {"cell": {"a": 6.116}, "sites": [["Nb", "4a", 0, 0, 0], ["V", "4b", 0.5, 0.5, 0.5], ["Mn", "8c", 0.25, 0.25, 0.25]], "relaxed_in": "r²SCAN", "before_relaxation": {"source": "a calculated one from the Alexandria database", "space_group": "Fm-3m", "cell": {"a": 5.955}, "sites": [["Nb", "4a", 0, 0, 0], ["V", "4b", 0.5, 0.5, 0.5], ["Mn", "8c", 0.25, 0.25, 0.25]]}}, "run_times": {"relaxation_and_ground_state": ["The learned potential PET-OMat, first guess at the structure, which DFT may not use (4 atoms): 8 s on 4 vCPUs (AMD EPYC).", "r²SCAN single point, 2 runs (4 atoms, spin-polarised): 7 s (6×6×6 k-mesh) and 8 s (8×8×8 k-mesh, light settings) on 4 vCPUs (AMD EPYC).", "r²SCAN relaxation, 3 runs (4 atoms): from 7 s (9×9×9 k-mesh, 5 steps) to 13 s (16×16×16 k-mesh, 4 steps) on 4 vCPUs (AMD EPYC), summing to 33 s.", "r²SCAN relaxation (4 atoms, 16×16×16 k-mesh, spin-polarised, 5 steps): 10 s on 16 vCPUs (AMD EPYC).", "r²SCAN single point, 16 runs (light settings): from 4 s (4 atoms, 8×8×8 k-mesh) to 14 s (8 atoms, 256 k-points, spin-polarised) on 4 vCPUs (AMD EPYC), summing to 2.1 min.", "r²SCAN single point with band energies (4 atoms, 16×16×16 k-mesh, bands at 132 k-points, spin-polarised): 19 s on 4 vCPUs (AMD EPYC).", "Together these used 16 vCPU-minutes."]}}